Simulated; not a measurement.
{"formula": "CuGaS2", "space_group": "I-42d", "property": "the gap and the moments in a hybrid functional", "method": {"name": "a hybrid functional, starting from the crystal as relaxed in r²SCAN", "program": "dft", "settings": {"hybrid": "r2SCANh"}, "run_in": "r²SCANh", "as_run": ["The DFT code calculated the crystal as relaxed in r²SCAN, with no atom moved, in r²SCANh, which has 10% exact exchange at every range, with the rest of exchange and correlation from r²SCAN."], "in_general": "Bands and any moments are made self-consistent in the hybrid from the ground state's magnetic order, with atoms held and without spin–orbit coupling. The less a crystal screens, the more exact exchange it needs. In our tests against 125 nonmagnetic solids' measured gaps, HSE06 was mostly nearer where PBE0 gave under 5 eV, which averaged 0.5 too wide. PBE0 was nearer above. Beyond 6.5 eV both fell short. The DFT code gives the levels and the moments, and our own scripts find the band edges among them."}, "notes": ["The DFT code calculated the crystal as relaxed in r²SCAN, with no atom moved, in r²SCANh, which has 10% exact exchange at every range, with the rest of exchange and correlation from r²SCAN."], "structure": {"cell": {"a": 5.319, "c": 10.513}, "sites": [["Cu", "4a", 0, 0, 0], ["Ga", "4b", 0, 0, 0.5], ["S", "8d", 0.2501, 0.25, 0.125]], "relaxed_in": "r²SCAN", "starting_structure": "a measured one from the Crystallography Open Database"}, "values": {"band_gap_by_r²SCANh_in_eV": 1.98}, "notes_on_the_results": {"notes": ["Band gap (r²SCANh): 1.98 eV, direct, at Γ. r²SCAN's own gap is 1.25 eV, and direct."]}, "run_times": {"this_calculation": ["r²SCANh single point with band energies (8 atoms, 5×5×5 k-mesh, bands at 2 k-points): 50 s on 16 vCPUs (Intel Xeon)."]}}